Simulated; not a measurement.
{"formula": "Rb2CeBr4F2", "space_group": "C2/m", "property": "effective masses", "method": {"name": "r²SCAN+rVV10 without spin–orbit coupling or phonons, as the bare bands' conductivity masses, averaged over each edge's carriers at 300 K", "program": "The DFT code and BoltzTraP2 26.3.1"}, "notes": ["A carrier's mass is the harmonic mean over directions.", "The distance to the next band is the least at one k-point, among the states within 0.1 eV of the edge.", "A density-of-states mass gives the effective density of states at 300 K, and can lie under the conductivity mass where a band isn't parabolic.", "Values are capped at 50 mₑ. A heavier mass is only rough, and the interpolation's noise can make it far too light.", "Coordinates of k are in the reciprocal axes of the conventional cell.", "The remaining notes are on the crystal's structure and ground state.", "The gap of a halide in r²SCAN+rVV10 is typically 25 to 35% too narrow, by our tests."], "caution": "Some of these results are doubtful; see the notes after them.", "values": {"electron_mass_mₑ": "over 50", "electron_masses_by_direction_mₑ": {"along c": "over 50", "along b": "over 50", "normal to the bc plane": "over 50"}, "electron_density_of_states_mass_mₑ": 42, "effective_density_of_conduction_states_at_300_K_per_cm3": 6.8e+21, "conduction_bottom_at": "zone-boundary point k = (0, 0, 0.5)", "distance_to_the_next_conduction_band_eV": 0.12, "hole_mass_mₑ": 1.9, "hole_masses_by_direction_mₑ": {"at 22° from [101]": 0.76, "at 17° from [10−1]": 7.4, "along b": 9.3}, "hole_density_of_states_mass_mₑ": 3.5, "effective_density_of_valence_states_at_300_K_per_cm3": 1.6e+20, "valence_top_at": "zone-boundary point k = (0, 0, 0.5)", "distance_to_the_next_valence_band_eV": 0.23}, "structure": {"cell": {"a": 11.883, "b": 7.883, "c": 5.85, "beta": 102.02}, "sites": [["Rb", "4i", 0.3307, 0, 0.675], ["Ce", "2a", 0, 0, 0], ["Br", "8j", 0.1058, 0.26, 0.7898], ["F", "4i", 0.141, 0, 0.2816]], "relaxed_in": "r²SCAN+rVV10", "starting_structure": "a calculated one from the Alexandria database"}, "ground_state": {"method": "r²SCAN+rVV10", "program": "dft", "energy_above_hull_meV_per_atom": 67, "magnetic_order": "none"}, "notes_on_the_results": {"notes": ["Electrons, whose edge lies at the zone-boundary point k = (0, 0, 0.5): 1900 mₑ along c, 8600 along b and 16000 normal to the bc plane, with a harmonic mean of 4200. Their density-of-states mass, with all bands and valleys, is 41.7 mₑ. At the edge's own wavevector, the next band lies 0.19 eV higher. Among the states within 0.1 eV of the edge, that vertical distance falls to about 0.12 eV.", "HSE06 puts the conduction bottom at zone-boundary point k = (0.5, 0.5, 0), so the electrons' masses may differ from these.", "The gap of these bands, 1.22 eV, is well under HSE06's with spin–orbit coupling, 2.29, so their edges may be other states than the real ones, or have other shapes.", "The conduction band may be cerium's 4f, which r²SCAN misplaces."], "on_the_method": {"known_error": "We have no test on bands as narrow as its electrons', whose masses depend strongly on the functional, and whose real carriers often hop as small polarons."}}, "run_times": {"this_property": ["r²SCAN+rVV10 single point with band energies, 5 runs (9 atoms, 36 k-points): from 11 s (bands at 67 k-points) to 20 s (bands at 320 k-points) on 16 vCPUs (Intel Xeon), summing to 76 s.", "r²SCAN+rVV10 single point with band energies (9 atoms, 36 k-points, bands at 1 k-point): 12 s on 4 vCPUs (Intel Xeon).", "BoltzTraP2, band interpolation and Boltzmann transport (9 atoms, 9 bands, 589 irreducible k-points): 7 s on 4 vCPUs (Intel Xeon).", "Together these used 22 vCPU-minutes."]}}